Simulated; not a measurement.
{"step": "WH2(Cp)* → WH2* + (Cp)*", "abbreviations": {"Cp": "cyclopentadienyl, C5H5"}, "face": "W(110)", "about": "Part of a network of reactions for the thermal atomic layer deposition of W on itself. The slab was cut from the crystal at rev-vdW-DF2's lattice (a = 3.172 Å), and is 6.7 Å thick, with its lowest 50% of atoms held. In rev-vdW-DF2's tests of this slab with Cl, CO and an adatom, a finer k-mesh than the energies' moved an energy of adsorption by up to 0.04 eV (2.1%), a wider cell (where the site was the same) by 0.010 eV (0.5%), and more held layers by 0.02 eV (0.8%), where the percentages are of those energies' mean size.", "method": "Plane-wave PAW DFT in our DFT code. rev-vdW-DF2 made the structures and vibrations, from starts that learned potentials proposed, and r²SCAN+rVV10, optB88-vdW and RPBE are single points on those structures. optB88-vdW is close kin to rev-vdW-DF2, so their agreement shows little, and RPBE has no dispersion, so it binds large fragments too weakly. A star marks what is adsorbed. Each fragment is alone in its cell on a clean face, where a film that grows is crowded and rough. Energies are electronic, with no zero-point energy unless they say so. The slab is W64, with its lowest 32 atoms held, in a cell of 1.14 nm² by 25 Å, with a dipole correction. Its k-mesh is 3×3 for structures and 3×3 for energies, which are extrapolated from a Gaussian smearing of 0.2 eV. Each energy had a search for lower electronic states. rev-vdW-DF2's also tested for a magnet, and the other methods have spin only where it found one. Wavenumbers are with the slab held still, so by the reduced mass the stretch of a bond to one of its atoms is too low, by up to about half where that atom is much the lighter. Reactants and products are each at their lowest found, and apart, from runs that aren't among those timed here. Atoms count as bonded within 1.22 times the sum of their covalent radii plus 0.1 Å, and hollows of different stacking aren't told apart.", "search": "The learned potential PET-MAD began 32 scans, and refined the lowest, which it also tried at 24 other places. Another learned potential climbed from 32 copies of the lowest tops. DFT tried 3 of the lowest paths, and a lower one may exist. Moves between sites and conformers are taken to be faster than the step. One calculator jumped between all these structures, which is the likely cause of any warning on its trajectory's energy.", "known_errors": ["Against 15 barriers of small molecules on Ru, Rh, Ir and NiAl, derived from measurements (three are those of functionals that match molecular beams, one of them RPBE), the mean absolute error was 0.41 eV (46% of the mean size) in rev-vdW-DF2, 0.50 (55%) in r²SCAN+rVV10, 0.35 (39%) in optB88-vdW and 0.16 (18%) in RPBE. On average rev-vdW-DF2 put the 7 from the gas 0.56 eV (77%) too low, the 5 splittings on the surface 0.29 eV (31%) too low and the 3 recombinations 0.28 eV (22%) too high. In rev-vdW-DF2, 29 differences between them of over 0.2 eV (0.87 on average) were 58% off, and 86% had the right sign. So rev-vdW-DF2 missed our pass mark (0.2 eV and 25%, with differences under 50% off and 85% right in sign). RPBE met it. Trends between faces are barely tested. No measured case had a halogen, a precursor or a large ligand, or was on Mo or a silicide.", "In all 26 whole reactions that were checked against tabulated enthalpies (of metal halides, carbonyls and RuO₄), all four methods put the way from the gaseous precursor to the film too far uphill, by a mean 1.6 to 1.9 eV a molecule (47% to 57% of the mean size). Their spread doesn't show this error, and how it's shared among the steps is unknown.", "A random 162 steps were searched again on PET-MAD alone, about three times as hard and from another seed. In rev-vdW-DF2 its top was over 0.1 eV lower (about 14% of a typical barrier) in 24, and that much higher in 11. Only 10 of the lower ones were converged saddles that lead to the products, and those were at most 0.5 eV lower.", "As a test of the program alone, VASP made r²SCAN+rVV10 single points on the same structures for 1099 steps of smaller fragments without spin. Its barriers differed from our DFT code's by a mean 0.004 eV (0.6% of their mean size), and by at most 0.03."], "outcome": "The top is a saddle that was converged on DFT's forces, with a negative curvature along its mode. DFT relaxations from its two sides gave the structures before and after it. Those could stop at 0.05 eV/Å, so either may be a shelf and no true minimum. It's the highest point of a path of several stages, not all of which DFT followed.", "top_above_the_reactants_eV": {"rev-vdW-DF2": 1.43, "r²SCAN+rVV10": 1.47, "optB88-vdW": 1.57, "RPBE": 2.11, "range": "0.68 eV, 41% of their mean size (0.14 eV without RPBE)"}, "reaction_energy_eV": {"rev-vdW-DF2": 0.01, "r²SCAN+rVV10": -0.04, "optB88-vdW": 0.16, "RPBE": 0.56, "range": "0.60 eV, 312% of their mean size (0.20 eV without RPBE)", "signs": "differ"}, "rates": {"about": "By transition-state theory, at kT/h over the highest in free energy of the top and the two sides, with no tunnelling, diffusion or count of equivalent paths. Where two fragments meet, a constant is per site, and is to be multiplied by both coverages. The adsorbate's atoms vibrate harmonically on a rigid slab, with imaginary modes and those under 50 cm⁻¹ raised to that, which understates the entropy of what is loosely bound.", "°C": [200, 300, 400], "forward": {"rev-vdW-DF2_zero_point_change_to_the_top_eV": -0.17, "rev-vdW-DF2_prefactor_over_the_top_at_300_°C_per_s": "1.6e+11", "log10_rate_constant_per_s": {"rev-vdW-DF2": [-2.2, 0.2, 1.8], "r²SCAN+rVV10": [-2.7, -0.2, 1.5], "optB88-vdW": [-3.7, -1.1, 0.8], "RPBE": [-9.4, -5.8, -3.3], "range": [7.2, 6.0, 5.1], "range_without_RPBE": [1.5, 1.3, 1.0]}}, "backward": {"rev-vdW-DF2_zero_point_change_to_the_top_eV": -0.07, "rev-vdW-DF2_prefactor_over_the_top_at_300_°C_per_s": "2.3e+12", "log10_rate_constant_per_s": {"rev-vdW-DF2": [-2.1, 0.4, 2.2], "r²SCAN+rVV10": [-3.2, -0.4, 1.5], "optB88-vdW": [-2.0, 0.5, 2.3], "RPBE": [-3.5, -0.7, 1.3], "range": [1.5, 1.2, 1.0], "range_without_RPBE": [1.2, 0.9, 0.8]}}}, "in_rev-vdW-DF2": {"apart": {"WH2(Cp)*": "W to 4 W; H to 1 W (×2)", "WH2*": "W to 4 W; H to 1 W (×2)", "(Cp)*": "C to 1 W; C to 2 W (×4)"}, "along_the_path": {"before": {"eV_against_the_top_on_the_structures_mesh": -0.93, "parting_W1–C2_Å": 2.14, "bonded": "W to 4 W; C to 1 W (×4); C to 3 W; H to 1 W (×2)"}, "top": {"eV_against_the_top_on_the_structures_mesh": 0.0, "parting_W1–C2_Å": 2.8, "bonded": "W to 4 W; C to 1 W (×3); C to 2 W; C to 3 W; H to 1 W (×2)"}, "after": {"eV_against_the_top_on_the_structures_mesh": -1.4, "parting_W1–C2_Å": 4.13, "bonded": "W to 4 W; C to 2 W (×2); C to 1 W (×2); C to 3 W; H to 1 W (×2)"}}, "at_the_top": {"bonds_to_the_slab_Å": {"W1–W(s)": [2.4, 2.44, 3.06, 3.23], "C2–W(s)": [2.37], "C4–W(s)": [2.5, 2.6], "C6–W(s)": [2.15], "C8–W(s)": [2.43, 2.55, 2.55], "C10–W(s)": [2.17], "H12–W(s)": [1.87], "H13–W(s)": [1.87]}, "own_bonds_Å": {"C2–C4": 1.47, "C4–C6": 1.46, "C6–C8": 1.49, "C2–C10": 1.49, "C8–C10": 1.5, "W1–H12": 1.92, "W1–H13": 1.9}, "bader_charge_e": -1.61, "bader_charges_e": {"W1": 0.29, "C2": -0.25, "C4": -0.2, "C6": -0.24, "C8": -0.35, "C10": -0.24}, "work_function_eV": {"clean": 5.02, "with_it": 4.12}, "d_band_centre_of_the_bonded_atoms_when_clean_eV": 0.0, "largest_move_of_a_slab_atom_Å": 0.18, "wavenumbers_cm-1": "82i 112 126 138 161 196 212 276 344 427 555 563 592 683 711 724 760 799 853 878 897 922 952 957 966 1002 1127 1137 1181 1190 1231 1282 1414 1455 2696 2809 3038 3072 3092", "structure_Å": "W1 0.00 0.00 1.92; C2 0.56 -2.72 2.32; H3 0.22 -1.97 3.08; C4 -0.17 -3.99 2.28; H5 -1.17 -4.09 2.68; C6 0.78 -5.11 2.26; H7 0.67 -5.97 2.91; C8 2.09 -4.49 1.95; H9 3.00 -5.04 2.29; C10 2.02 -3.01 2.22; H11 2.71 -2.55 2.94; H12 -1.92 0.05 1.82; H13 1.89 -0.22 1.87; W(s) -0.43 -2.67 0.16; W(s) -1.45 -0.18 0.02; W(s) 1.54 -0.14 0.04; W(s) 0.50 2.39 0.08; W(s) 0.50 -5.32 0.14; W(s) 2.40 -2.76 0.10; W(s) 3.29 -5.38 0.03"}}, "run_times": ["a search for a fragment's poses with the learned potential PET-MAD (77 atoms): 509 s on 16 vCPUs (AMD EPYC).", "a search for a step's saddles with the learned potential PET-MAD (77 atoms): 1,474 s on 16 vCPUs (Intel Xeon).", "rev-vdW-DF2 search for a saddle and its ends in our DFT code, with the learned potential PET-MAD choosing the steps (77 atoms): 3,348 s on 16 vCPUs (Intel Xeon).", "rev-vdW-DF2 relaxation of a slab in our DFT code (64 atoms): 78 s on 16 vCPUs (Intel Xeon).", "rev-vdW-DF2 single point on a slab in our DFT code, with a search for lower electronic states, 3 runs (64 to 77 atoms): 122 to 325 s each on 16 vCPUs (AMD EPYC, Intel Xeon).", "r²SCAN+rVV10 single point on a slab in our DFT code, with a search for lower electronic states, 2 runs (64 to 77 atoms): 151 to 386 s each on 16 vCPUs (AMD EPYC, Intel Xeon).", "optB88-vdW single point on a slab in our DFT code, with a search for lower electronic states, 2 runs (64 to 77 atoms): 45 to 448 s each on 16 vCPUs (AMD EPYC, Intel Xeon).", "RPBE single point on a slab in our DFT code, with a search for lower electronic states, 2 runs (64 to 77 atoms): 29 to 47 s each on 16 vCPUs (AMD EPYC).", "searches for saddles and their ends with a learned potential, and not DFT (77 atoms): 22 s on one shared H100.", "rev-vdW-DF2 force constants of an adsorbate by finite differences in our DFT code, 3 runs (77 atoms): 587 to 1,041 s each on 16 vCPUs (AMD EPYC, Intel Xeon)."]}